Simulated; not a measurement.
{"formula": "MgZnSe2", "space_group": "P-4m2", "property": "point defect", "of": {"defect": "Mg on Zn's site"}, "method": {"name": "r²SCAN+rVV10 supercell at one k-point, searched from several starting structures in PBEsol, corrected for its size, and set against HSE06's band edges, with the energies of the states that are stable or nearly so from a larger supercell of 96 atoms", "program": "VASP 6.6.1, with our DFT code for the band edges and the permittivity, and pydefect 0.10.1 for the correction", "known_error": "This sort of defect wasn't checked systematically, but donors' levels deeper than 0.1 eV were 0.4 eV from measured ones on average, and anion vacancies' 0.6 eV; formation energies were 0.5 eV off for Schottky and Frenkel pairs, nearly all in halides, and a like calculation of neutral oxygen vacancies was 0.8 eV off; those tests had no larger supercell."}, "notes": ["Charges from +2 to −2 were calculated, in a supercell of 48 atoms whose images lie 10.8 Å apart. There, at one mean-value k-point, away from Γ, VASP relaxed 16 defect structures with PBEsol, and then, with r²SCAN+rVV10, the best at each charge that the defect held. A relaxation stops, often at its first step in the second functional, once it is predicted to gain under 4 meV more in the first or 8 meV in the second, and that gain is counted. One that runs out of steps may have up to 50 meV left. The size correction (after Kumagai and Oba) uses a static permittivity of 7.8 to 8.1 by axis.", "An electron that might trap itself beside it wasn't sought. Only the nearest neighbours are listed, so longer bonds may be left out. HSE06 often makes so wide a gap too narrow, by a few tenths of an eV or, in the widest, by over 2 eV, so levels may lie further from one edge or both than is given, and one just inside the true gap may be missed. The edges' error also passes into the formation energies of charged states, and of those with a shallow or localised carrier.", "The remaining notes are on the crystal's structure and ground state.", "The gap in r²SCAN+rVV10 is typically 20 to 30% too narrow, by our tests."], "caution": "The crystal's structure or ground state is in some doubt; see the notes after the results.", "structure": {"cell": {"a": 4.08, "c": 5.817}, "sites": [["Mg", "1a", 0, 0, 0], ["Zn", "1c", 0.5, 0.5, 0.5], ["Se", "2g", 0, 0.5, 0.2629]], "relaxed_in": "r²SCAN+rVV10", "starting_structure": "an ordered model of a disordered alloy, made by putting other elements into a structure from the Materials Project or the Crystallography Open Database and relaxing it with the learned potential PET-OMat"}, "values": {"host_band_gap_eV": 2.94, "stable_charges": [0], "transition_levels": [], "formation_energy_with_fermi_level_at_valence_band_top_eV": {"+2": 0.81, "0": -0.01}, "formation_energy_with_fermi_level_in_mid_gap_eV": -0.01, "growth_for_these_energies": {"favours_the_defect": "most", "chemical_potentials_from_elements_at_0_K_eV": {"Mg": -1.29, "Zn": 0.0}, "in_equilibrium_with": ["the phases into which the crystal would decompose, in its place", "solid MgSe from the Materials Project"]}}, "ground_state": {"method": "r²SCAN+rVV10", "program": "our DFT code", "energy_above_hull_meV_per_atom": 30, "magnetic_order": "none"}, "notes_on_the_results": {"notes": ["Aligned by the mean electrostatic potential, HSE06's valence-band top lies 0.34 eV below r²SCAN+rVV10's, and its conduction-band bottom 0.18 eV above r²SCAN+rVV10's, whose gap is 2.42 eV with the supercell's settings. Unless it is said below, a deep level stays put while those edges move, so its depth changes by that edge's shift.", "With r²SCAN+rVV10, VASP also relaxed the states that are stable or nearly so in a larger supercell, of 96 atoms whose images lie 14.2 Å apart, and corrected them likewise. That changed their energies by +0.01 eV at 0. The results include those changes, while the structures and any other state's energy are the first cell's. Counting from the valence-band top, the first cell alone gave no level in the gap.", "The defect is neutral at every Fermi level, with no level in the gap. No positive state was found to be stable in the gap (though the crossing (+2/0) lies only 0.41 eV inside the valence band).", "At a charge of 0, it has 4 Se at 2.56 Å, where Zn had 4 Se at 2.46 Å.", "These energies put the crystal 30 meV per atom above its competing phases of other formulas, which is within the functional's error, so it is taken as level with them, which narrows the chemical potentials' range or fixes them.", "The remaining notes are on the crystal's structure and ground state.", "Another structure of this formula, one from Alexandria in space group Pna2_1, lies 6 meV per atom below the crystal."]}, "run_times": {"this_property": ["Our DFT code, r²SCAN single point, 2 runs (4 atoms): 5 s (96 k-points) and 6 s (392 k-points) on 4 vCPUs (AMD EPYC).", "Our DFT code, r²SCAN single point with band energies, 3 runs (4 atoms): from 4 s (96 k-points, bands at 3 k-points) to 8 s (96 k-points, bands at 78 k-points) on 4 vCPUs (AMD EPYC), summing to 17 s.", "Our DFT code, HSE06 single point with band energies (4 atoms, 108 k-points, bands at 1 k-point): 15 s on 16 vCPUs (AMD EPYC).", "Our DFT code, r²SCAN DFPT Γ-point phonons, permittivity and Born charges with their ground state (4 atoms, 150 k-points, further k-points of its own for the field's response): 31 s on 4 vCPUs (AMD EPYC).", "pydefect, finite-size charge corrections, 19 runs: 2 to 4 s each on 4 vCPUs, summing to 52 s.", "Its runs, timed or not, include those on the perfect crystal, and any on an element, but not those behind its hull of competing phases."]}}